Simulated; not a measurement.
{"formula": "RhPd2Pt2", "space_group": "C2/m", "property": "magnetic ordering temperature, exchange couplings and magnons", "method": {"name": "r²SCAN linear response, with a classical Monte Carlo", "program": "The DFT code and UppASD 6.0.2"}, "notes": ["The spins are turned slightly, with all the electrons free to relax, and the energy is mapped on E = −Σ J e·e over pairs of unit vectors, so a positive J favours parallel spins.", "The Curie–Weiss temperature is much rougher than an ordering temperature, and can have the wrong sign where couplings compete.", "A coupling's neighbours are the number of such pairs that an atom of its first site has, on average.", "The values leave out spin–orbit coupling.", "The remaining notes are on the crystal's structure and ground state.", "The magnetic orders were compared without spin–orbit coupling, which is strong on Rh, and can change which is lowest.", "r²SCAN can give a metal moments that are too large, or that the real one lacks, and can choose the wrong order."], "caution": "Some of these results are doubtful; see the notes after them.", "values": {"curie_temperature_K": 461, "mean_field_temperature_K": 629, "curie_weiss_temperature_K": 569, "model_keeps_the_order": true, "magnon_bandwidth_meV": 900, "mean_spins_with_what_they_induce_μB": {"Rh": 1.15, "Pd": 0.36, "Pt": 0.44}, "chief_couplings": [{"pair": "Pt–Pt", "distance_Å": 2.74, "neighbours": 2, "J_meV": 14.5}, {"pair": "Pt–Pt", "distance_Å": 2.8, "neighbours": 1, "J_meV": 14.3}, {"pair": "Pd–Pd", "distance_Å": 2.75, "neighbours": 2, "J_meV": 4.4}, {"pair": "Pd–Pd", "distance_Å": 2.77, "neighbours": 1, "J_meV": 4.4}, {"pair": "Rh–Pt", "distance_Å": 2.76, "neighbours": 6, "J_meV": 18.9}, {"pair": "Rh–Pd", "distance_Å": 2.76, "neighbours": 6, "J_meV": 17.2}, {"pair": "Pd–Pt", "distance_Å": 2.77, "neighbours": 6, "J_meV": 7.0}, {"pair": "Rh–Rh", "distance_Å": 4.79, "neighbours": 4, "J_meV": 4.6}, {"pair": "Rh–Rh", "distance_Å": 4.79, "neighbours": 4, "J_meV": 2.6}]}, "structure": {"cell": {"a": 8.748, "b": 3.9, "c": 6.182, "beta": 135.04}, "sites": [["Rh", "2a", 0, 0, 0], ["Pd", "4i", 0.3988, 0, 0.5989], ["Pt", "4i", 0.2021, 0, 0.8038]], "relaxed_in": "r²SCAN", "starting_structure": "a calculated one from the Alexandria database"}, "ground_state": {"method": "r²SCAN", "program": "dft", "energy_above_hull_meV_per_atom": 28, "magnetic_order": "ferromagnetic"}, "notes_on_the_results": {"notes": ["In this calculation it is a metal.", "All of one atom's couplings add up to: Rh +239, Pd +116, Pt +145 meV. The model fades them out between 12 and 24 Å, and each sum is of the faded ones, though the chief couplings are given whole.", "In the model this order is stable against every small turn, so no spiral, canting or other order lies lower.", "Moments this small change their size as they turn, which the model leaves out, so the temperatures may be wrong by a factor of two or more. Couplings that oppose this order cancel 30% of those that favour it. The Monte Carlo's figure is sensitive to errors in that share.", "The magnons are from linear spin-wave theory without anisotropy, and the long waves depend too much on distant couplings to be settled. The higher magnons would be broadened by the electrons' spin flips. The model holds these small moments at a fixed size, so its magnons may be far off.", "The response is on a k-mesh of 1,215 points, with a smearing of 0.1 eV.", "A metal's distant couplings converge slowly. In our test on 142 metals of up to 16 atoms, by the force theorem, a k-mesh 1.5 times as fine, with the couplings faded out by 36 Å, changed the mean-field temperature by a median 1%. It changed those stiffnesses and magnon speeds that we would give as values by a median 3%, and one in ten by over 14%, and it reversed the order's stability against small turns in 9 of the metals."]}, "run_times": {"this_property": ["r²SCAN single point (5 atoms, 180 k-points, spin-polarised, light settings): 19 s on 4 vCPUs (Intel Xeon).", "r²SCAN single point with exchange couplings (5 atoms, 1,215 k-points, spin-polarised): 6.5 min on 8 vCPUs (Intel Xeon).", "UppASD, classical Heisenberg Monte Carlo temperature scan with the model's ground state and spin waves (5 spins and 9,810 couplings per cell, supercells of some thousands of spins): 17 min on 4 vCPUs (AMD EPYC).", "Together these used 2.0 vCPU-hours."]}}